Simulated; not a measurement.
{"formula": "RhSbS", "space_group": "Pbca", "property": "relaxed structure and formation energy", "method": {"name": "r²SCAN", "program": "dft", "known_error": "On compounds other than oxides and halides in our tests, it missed measured formation enthalpies by 0.06 eV per atom and volumes by 1.6% on average. Its competing phases and elements may have used any of our builds. Put on one zero, their energies agreed within 0.13 meV per atom in nine of ten, but about one magnetic run in fifty ended in another state."}, "notes": ["A learned potential took the relaxation's first steps, and DFT finished it. No distortion of lower symmetry was looked for, except any that an order of spins or orbitals brings, so the crystal may be unstable against one.", "The values with spin–orbit coupling rest on a further run, with no atom moved. All the others leave it out.", "The hull is built from a list of measured and predicted phases of these elements, in the same method. Most of those were relaxed by a learned potential and then loosely by DFT, which in a few left the potential's cell as it was.", "In our tests the cohesive energies of 22 transition metals missed by 0.4 eV per atom on average, and a compound carries its elements' errors in proportion.", "The formation energy is relative to fcc Rh, rhombohedral Sb and orthorhombic S₈."], "caution": "Some of these results are doubtful; see the notes after them.", "values": {"formation_energy_eV_per_atom": -0.669, "energy_above_hull_meV_per_atom": 7, "cohesive_energy_eV_per_atom": 4.32, "band_gap_eV": 0.99, "gap_is_direct": false, "least_direct_gap_eV": 1.14, "density_g_per_cm3": 7.51, "volume_Å3_per_atom": 18.93, "magnetic_order": "none", "formation_energy_with_spin_orbit_eV_per_atom": -0.665, "band_gap_with_spin_orbit_eV": 0.99, "least_direct_gap_with_spin_orbit_eV": 1.13, "dimensions_of_bonding": 3, "is_polar": false, "nearest_neighbours_Å": {"Rh–S": 2.44, "Sb–S": 2.51}, "neighbours": {"Rh": "3 S (1 at 2.44, 1 at 2.45 and 1 at 2.46 Å) and 3 Sb (1 at 2.58, 1 at 2.60 and 1 at 2.61 Å)", "Sb": "1 S at 2.51 Å and 3 Rh (1 at 2.58, 1 at 2.60 and 1 at 2.61 Å) [2 more S at 3.44 to 3.50 Å]", "S": "3 Rh (1 at 2.44, 1 at 2.45 and 1 at 2.46 Å) and 1 Sb at 2.51 Å [SRh₃Sb tetrahedron, angles 95 to 124°]"}, "shortest_distances_of_other_pairs_Å": {"Sb–Sb": 3.48, "Rh–Rh": 3.61}, "lowest_mixture_of_other_formulas": [{"formula": "RhSb2", "space_group": "P2_1/c", "share_of_atoms": 0.444, "formation_energy_eV_per_atom": -0.505, "structure_is_from": "the Materials Project"}, {"formula": "Rh2S3", "space_group": "Pbcn", "share_of_atoms": 0.37, "formation_energy_eV_per_atom": -0.626, "structure_is_from": "the Materials Project"}, {"formula": "RhSbS3", "space_group": "Pnma", "share_of_atoms": 0.185, "formation_energy_eV_per_atom": -0.483, "structure_is_from": "Alexandria"}], "energy_above_that_mixture_meV_per_atom": -123}, "measured": ["Measured on RhSbS (pyrite-type derivative): density 7.79 g/cm³ (298 K, ordered, X-ray density).", "Measured on RhSbS (pyrite type, P213): density 7.79 g/cm³ (298 K, ordered, X-ray density)."], "structure": {"cell": {"a": 6.073, "b": 6.154, "c": 12.158}, "sites": [["Rh", "8c", 0.0078, 0.1707, 0.1204], ["Sb", "8c", 0.1155, 0.0574, 0.3205], ["S", "8c", 0.1254, 0.6953, 0.5684]], "relaxed_in": "r²SCAN", "before_relaxation": {"source": "a guess, made by putting other elements into another crystal's structure, and relaxing or resizing it with learned potentials", "space_group": "Pbca", "cell": {"a": 6.073, "b": 6.148, "c": 12.168}, "sites": [["Rh", "8c", 0.0103, 0.1692, 0.1196], ["Sb", "8c", 0.1159, 0.0565, 0.3209], ["S", "8c", 0.1238, 0.6959, 0.5676]]}}, "notes_on_the_results": {"notes": ["Through its 3 S, Rh shares an edge with 1 Rh, and corners with 4 Rh (Rh–S–Rh 120 to 124°). That count leaves out Sb.", "The crystal lies 7 meV per atom above another structure of this formula, one from the Materials Project in space group P2_13. That structure has a formation energy of −0.675 eV per atom and 18.6 Å³ per atom, and is listed with 12 atoms in its primitive cell. On its own mesh of k-points, that structure's gap is 1.1 eV in r²SCAN. The Materials Project or the COD lists a sample in that space group.", "The relaxed crystal is itself among the listed phases, one built by analogy with a form of CoSbS.", "No moments survive from a start with parallel spins.", "The band gap is indirect, from a point near k = (0.02, 0.35, 0.26) to a point near k = (0.46, 0.38, 0). The least direct gap lies at a point near k = (0.44, 0.42, 0.01). Here k is in the reciprocal axes of the conventional cell.", "Without spin–orbit coupling, a narrow gap in r²SCAN of a compound of Sb, Te, Hg or Tl can be too wide as well as too narrow."]}, "run_times": {"relaxation_and_ground_state": ["The learned potential PET-MAD, first guess at the structure, which DFT may not use (24 atoms): 13 s on 4 vCPUs (AMD EPYC).", "r²SCAN single point, 2 runs (24 atoms): 24 s (18 k-points) and 49 s (24 k-points, spin-polarised) on 4 vCPUs (Intel Xeon).", "r²SCAN single point (24 atoms, 100 k-points): 20 s on 16 vCPUs (Intel Xeon).", "r²SCAN relaxation (24 atoms, 24 k-points, 7 steps): 21 s on 16 vCPUs (Intel Xeon).", "r²SCAN single point with band energies, 4 runs (24 atoms, 24 k-points): from 21 s (bands at 88 k-points) to 33 s (bands at 34 k-points) on 16 vCPUs, summing to 1.8 min.", "r²SCAN+SOC single point with band energies (24 atoms, 18 k-points, bands at 16 k-points): 24 s on 16 vCPUs (AMD EPYC).", "Together these used 52 vCPU-minutes."]}}